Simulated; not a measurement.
{"formula": "C28H36O2S4Si2", "space_group": "P-1", "property": "orbital make-up of the electronic states", "method": {"name": "r²SCAN+rVV10, with Löwdin's projections of the states", "program": "our DFT code", "known_error": "In our tests on 61 crystals, our DFT code and VASP agreed within 0.05 eV on a centre and 1 point on a share nine times in ten, but another choice of orbitals often changes a share by 10 to 60% of itself, and typically moves a centre by 0.1 eV, or by 0.3 for an early metal's d and 0.7 for a metal's p."}, "notes": ["Our DFT code projects the states on free atoms' orbitals, made orthogonal by Löwdin's method, and our own script averages over energy, so counts and shares are approximate.", "A shell's centre is the mean energy of the middle 80% of its filled states, over all its element's atoms, and its marks are the means around their 10% and 90% points. Its count includes its share of the bonds, so a formally empty shell has one too.", "What a shell has below the lowest energy that is counted, as in the 2s bands of N, O and F, is left out, so its count can be short.", "Energies are from the valence-band top, and states are counted down to −12 eV. A shell may have gaps between its marks, so its centre is a mean and needn't be a level. Weight in a distant band can pull a mark far out, and the centre too.", "The shares of the highest filled and the lowest empty state are means over any states that are degenerate with them. Those within 0.3 eV can differ, since a flatter band nearby can outweigh that state.", "The rest of the states lies in shells that aren't named, such as most elements' outer s, or in no orbital, as between the atoms."], "caution": "The crystal's structure or ground state is in some doubt; see the notes after the results.", "structure": {"cell": {"a": 6.325, "b": 7.013, "c": 16.486, "alpha": 82.7, "beta": 85.4, "gamma": 77.36}, "sites": [["H", "2i", -0.0332, 0.1483, 0.1465], ["H", "2i", -0.0259, 0.6021, 0.0576], ["H", "2i", 0.0087, 0.8405, 0.0185], ["H", "2i", 0.0417, 0.5225, 0.7295], ["H", "2i", 0.2488, 0.8964, 0.7844], ["H", "2i", 0.2334, 0.9619, 0.885], ["H", "2i", 0.2071, 0.4371, 0.8133], ["H", "2i", 0.1937, 0.2526, 0.5226], ["H", "2i", 0.2028, 0.6324, -0.0074], ["H", "2i", 0.2034, 0.5398, 0.3647], ["H", "2i", 0.2748, 0.3353, 0.7196], ["H", "2i", 0.2378, 0.3874, 0.1561], ["H", "2i", 0.3088, 0.9824, 0.0706], ["H", "2i", 0.4666, 0.4352, 0.0951], ["H", "2i", 0.4356, 0.4821, 0.1987], ["H", "2i", 0.4955, 0.7752, 0.039], ["H", "2i", 0.4975, 0.6238, 0.4488], ["H", "2i", 0.4907, 0.8338, 0.1405], ["Si", "2i", 0.0265, 0.7956, 0.2024], ["C", "2i", 0.0867, 0.9751, 0.5258], ["C", "2i", 0.1374, 0.9563, 0.8335], ["C", "2i", 0.094, 0.6938, 0.0425], ["C", "2i", 0.1401, 0.3912, 0.7617], ["C", "2i", 0.1487, 0.7729, 0.5679], ["C", "2i", 0.219, 0.0982, 0.5452], ["C", "2i", 0.1881, 0.8193, 0.2896], ["C", "2i", 0.2253, 0.6989, 0.1161], ["C", "2i", 0.262, 0.6751, 0.3526], ["C", "2i", 0.3475, 0.4895, 0.1435], ["C", "2i", 0.3805, 0.0079, 0.5972], ["C", "2i", 0.3885, 0.8306, 0.0905], ["C", "2i", 0.4177, 0.7201, 0.3987], ["C", "2i", 0.4646, 0.9033, 0.3727], ["O", "2i", 0.0696, 0.6316, 0.5655], ["S", "2i", 0.3084, 0.0162, 0.2913], ["S", "2i", 0.3797, 0.7605, 0.628]], "relaxed_in": "r²SCAN+rVV10", "starting_structure": "a measured one from the Crystallography Open Database"}, "values": {"filled_shells": {"H 1s": {"electrons_per_atom": 0.6, "centre_eV": -5.58, "lower_mark_eV": -8.5, "upper_mark_eV": -3.6}, "Si 3p": {"electrons_per_atom": 1.6, "centre_eV": -3.95, "lower_mark_eV": -8.1, "upper_mark_eV": -2.1}, "C 2p": {"electrons_per_atom": 2.9, "centre_eV": -5.42, "lower_mark_eV": -9.0, "upper_mark_eV": -2.4}, "O 2p": {"electrons_per_atom": 4.5, "centre_eV": -4.93, "lower_mark_eV": -8.0, "upper_mark_eV": -1.9}, "S 3p": {"electrons_per_atom": 3.8, "centre_eV": -4.2, "lower_mark_eV": -8.3, "upper_mark_eV": -1.9}}, "shares_within_0.3_eV_of_the_valence_band_top_percent": {"C 2p": 83, "O 2p": 8, "S 3p": 7, "the rest": 2}, "shares_within_0.3_eV_of_the_conduction_band_bottom_percent": {"C 2p": 76, "O 2p": 16, "S 3p": 5, "the rest": 3}, "shares_of_the_highest_filled_state_percent": {"C 2p": 85, "O 2p": 6, "S 3p": 6, "the rest": 2}, "shares_of_the_lowest_empty_state_percent": {"C 2p": 73, "O 2p": 18, "S 3p": 7, "the rest": 3}}, "ground_state": {"method": "r²SCAN+rVV10", "program": "our DFT code", "energy_above_hull_meV_per_atom": 198, "magnetic_order": "none"}, "notes_on_the_results": {"notes": ["The remaining notes are on the crystal's structure and ground state.", "In r²SCAN+rVV10, a gap as narrow as this crystal's is often half the real one, or less."]}, "run_times": {"this_property": ["Our DFT code, r²SCAN+rVV10 single point with density of states (72 atoms, 75 k-points, 288-point k-mesh for the density of states): 3.6 min on 16 vCPUs (Intel Xeon)."]}}